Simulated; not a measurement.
{"film": "amorphous In–Ga–Zn oxide (In:Ga:Zn = 1:2:1)", "defect": "one H in an oxygen vacancy", "method": "Plane-wave PAW DFT in VASP 6.6.1, with the potentials In_d, Ga_d_GW, Zn, O and H, at 450 eV, in a periodic amorphous cell of about 72 metal atoms, made self-consistent at the one k-point (¼, ¼, ¼). Each run begins with a rough one in PBEsol, which in a charged cell gives a BRMIX warning, as it starts from neutral atoms. Every run is a single point at a structure that r²SCAN relaxed in our DFT code, in a cell that a learned potential had quenched. A defect's structure is a minimum from a search about one site. It needn't be the lowest there, nor its charge the stable one. The cell has one defect for about 100 O, and a uniform background cancels any charge. Its O are matched to the perfect film's by the least movement, which also names any vacant site, and a distance from the defect is from the nearest of that site and its H. r²SCAN and LAK are meta-GGAs, and HSE06 is a screened hybrid. A quadrupole coupling, as NMR sees it, is C_Q = eQV_zz/h, where V_zz is the largest principal value in size of the electric field gradient at the nucleus, with the atoms at rest and no spin. η is that tensor's asymmetry, from 0 to 1, and near 1 the sign of C_Q means little. Q is 2.85783 for ²H, −25.58 for ¹⁷O, 772 for ¹¹⁵In, 107 for ⁷¹Ga and 122 for ⁶⁷Zn, in mb (Pyykkö, Mol. Phys. 116, 1328, 2018), the last good to 8%. The cores are frozen, so their polarisation is left out. The atoms described are any H, any hydroxyl's O, the nearest metal to any H on metal and, where electrons are trapped, the nearby metal or pair of metals whose spheres gain most s electrons in r²SCAN. Beside an H, those must also match the metals that hold the electrons in our DFT code. If that leaves no O or no metal, the most changed one is added, which is that within 4 Å whose 1s level the defect moves most, up or down. In, Ga and Zn count as bonded to O within 2.65, 2.35 and 2.5 Å, and to H within 2.45, 2.2 and 2.25, and H to O within 1.3.", "film's_making": "The film is modelled by 8 cubic, periodic and stoichiometric cells of 171 atoms, with no surface and no hydrogen of their own. A learned potential cooled each from a melt, at 10 K/ps from 1,900 to 700 K, at no pressure. r²SCAN relaxed the cells to zero pressure, though a cube keeps a shear stress of about 1 GPa, and aged them: it put a vacancy (neutral, and +2) or a proton at each O, or a hydride beside each metal atom, relaxed, undid that and relaxed again, and kept any form that was over 0.04 eV lower with no O–O or metal–metal bond. A wider search can still find lower ones. A sputtered or ALD film isn't made so, and its structure may differ.", "known_errors": "Against PySCF's r²SCAN with all electrons in 11 small molecules, the gradients at In, Ga and Zn were on average 10 to 12% too small with the usual potentials, and 2 to 4% with semicore ones, which free the next s and p shells. With either they were about 4% too small at O, and 3% too large at H. In four cells of amorphous InGaZnO₄, semicore potentials raised In's by 10%, Ga's by 9% and Zn's by 4%. No value here is corrected for that. In five defects' cells with the usual potentials, a cutoff of 600 eV or four k-points moved an element's in r²SCAN by under 1% on average. No larger cell was tried, and no second code has repeated a film.", "lab_check": "Against seven measured couplings of Zn, Ga and O in crystalline oxides and hydroxides, r²SCAN's median miss was 20%, which misses our bar of 15%, LAK's 20% and HSE06's 18%. r²SCAN's were 20 to 26% too small at three Ga, 43% at the one Zn, and up to 17% too large at three O. With semicore potentials, which we tried afterwards, its median miss was 18%. We found none at In or H, or in a film.", "series": "Quadrupole couplings: single H atoms in oxygen vacancies in amorphous In–Ga–Zn oxide (In:Ga:Zn = 1:2:1)", "cell": {"name": "cell 2, site 80", "atoms_with_no_defect": "In18 Ga36 Zn18 O99", "side_Å": 12.88, "film's_density_g/cm³": 5.66}, "charge": "+1", "hydrogen_is": "H on metal", "metals_about_the_vacant_site_in_the_perfect_film": "InGa2", "atoms_within_4_Å_of_the_defect_or_described_below,_by_their_numbers_in_this_cell,_xyz_in_Å": "the vacant site: 0.05 0.30 0.07; H 170: 0.00 0.00 0.00; Ga 39: -1.52 -0.62 0.13; In 1: 1.76 -0.39 0.36; Ga 42: 0.17 2.31 -0.75; O 117: 1.79 1.78 -0.08; O 73: -1.10 1.44 -1.77; O 127: -2.20 0.51 1.38; O 118: -1.20 -2.26 0.95; O 108: 1.34 -2.38 -0.48; O 109: -2.07 -1.12 -1.57; O 103: 1.42 0.88 2.60; O 137: -0.80 3.17 0.56; Ga 29: -0.16 -3.40 -0.15; O 131: 3.25 -0.44 -1.09; Ga 40: -1.31 0.28 -3.25; In 13: -2.60 2.54 1.56; O 154: 3.34 -0.78 1.63; O 150: -0.38 -1.21 -3.59; In 5: 2.57 2.77 1.56; Zn 62: -2.31 -0.46 3.05; O 166: -0.70 -1.28 3.60; O 115: 2.32 1.52 -2.89; O 89: 0.37 3.72 -1.93", "about_this_form": ["The film doesn't go back once this defect is undone, so its changes include a lasting rearrangement."], "nuclei": [{"nucleus": "²H of atom 170", "is": "an H on metal", "neighbours_(and_how_many_O_each_metal_has)": "Ga at 1.65 Å (3 O), In at 1.84 Å (5 O); nearest O at 2.53 and 2.54 Å", "C_Q_MHz": {"r²SCAN": 0.089, "LAK": 0.092, "HSE06": 0.092}, "η": {"r²SCAN": 0.27, "LAK": 0.28, "HSE06": 0.27}}, {"nucleus": "¹⁷O of atom 127", "is": "the most changed O within 4 Å", "neighbours_(and_how_many_O_each_metal_has)": "Ga at 1.82 Å (3 O), Zn at 1.93 Å (4 O), In at 2.08 Å (5 O)", "from_the_defect_Å": 2.62, "in_the_perfect_film": "Ga at 1.88 Å (4 O), Zn at 2.01 Å (4 O), In at 2.16 Å (5 O), In at 2.49 Å (7 O)", "moved_from_there_Å": 0.47, "in_the_perfect_film_in_r²SCAN": {"C_Q_MHz": -3.84, "η": 0.75}, "C_Q_MHz": {"r²SCAN": 6.0, "LAK": 5.64, "HSE06": 6.21}, "η": {"r²SCAN": 0.77, "LAK": 0.79, "HSE06": 0.78}}, {"nucleus": "⁷¹Ga of atom 39", "is": "the nearest metal to an H on metal", "neighbours": "O at 1.82, 1.85 and 1.86 Å; H at 1.65 Å; nearest metal Ga at 2.98 Å", "from_the_defect_Å": 1.65, "in_the_perfect_film": "O at 1.85, 1.85, 1.86 and 1.88 Å; nearest metal Ga at 3.04 Å", "moved_from_there_Å": 0.09, "in_the_perfect_film_in_r²SCAN": {"C_Q_MHz": -5.9, "η": 0.84}, "C_Q_MHz": {"r²SCAN": -17.3, "LAK": -17.4, "HSE06": -18.4}, "η": {"r²SCAN": 0.74, "LAK": 0.73, "HSE06": 0.77}}], "other_atoms_within_4_Å": {"columns": "the atom (and its neighbours), its distance from the defect in Å, C_Q in MHz in the perfect film in r²SCAN, the same here in r²SCAN, LAK and HSE06, and η here in r²SCAN", "rows": ["In 1 (5 O and 1 H, was 5 O) 1.84 -213 -208 -207 -214 0.24", "Ga 42 (4 O, was 5 O) 2.17 12.7 -14.6 -14.7 -15.1 0.70", "O 117 (In2Ga, was InGa2) 2.29 4.59 5.08 4.86 5.23 0.67", "O 73 (In2Ga2) 2.45 3.46 -4.16 -3.96 -4.30 0.92", "O 118 (InGa2) 2.73 4.66 4.93 4.56 5.14 0.37", "O 108 (In2Ga) 2.77 5.10 5.22 4.75 5.51 0.68", "O 109 (InGa3) 2.83 4.02 4.21 4.05 4.33 0.96", "O 103 (In3Ga, was In2Ga) 2.94 3.56 3.85 3.55 4.08 0.61", "O 137 (InGa2) 3.03 4.32 5.00 4.75 5.18 0.28", "Ga 29 (4 O) 3.41 17.2 16.8 17.0 17.5 0.43", "O 131 (In2Ga) 3.45 5.50 5.02 4.65 5.26 0.64", "Ga 40 (5 O) 3.51 -29.6 -29.2 -29.3 -30.4 0.41", "In 13 (5 O) 3.78 -212 203 201 214 0.39", "O 154 (In2Ga) 3.80 4.61 5.00 4.60 5.23 0.45", "O 150 (InGaZn) 3.81 5.59 5.62 5.16 5.86 0.24", "In 5 (5 O) 3.83 -268 -179 -177 -188 0.54", "Zn 62 (4 O) 3.86 28.9 36.9 37.5 37.1 0.29", "O 166 (InGaZn) 3.89 4.28 4.28 3.92 4.47 0.55", "O 115 (Ga2Zn) 3.92 4.05 4.07 3.83 4.19 0.47", "O 89 (InGa2, was InGa3) 3.98 -3.22 5.03 4.68 5.24 0.29"]}, "run_times": ["r²SCAN ground state, with core levels and field gradients, in VASP, 2 runs (171 atoms): 745 to 758 s each on 16 vCPUs (AMD EPYC).", "LAK ground state, with core levels and field gradients, in VASP (171 atoms): 1,117 s on 16 vCPUs (Intel Xeon).", "HSE06 ground state, with core levels and field gradients, in VASP (171 atoms): 2,701 s on 16 vCPUs (AMD EPYC)."]}